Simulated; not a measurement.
{"formula": "Ag7Au4Sb", "space_group": "C2/m", "property": "electric field gradients and quadrupole couplings", "method": {"name": "r²SCAN", "program": "dft", "known_error": "These runs use's own PAW data, which differ from the ground state's."}, "notes": ["The gradients are for atoms at rest. Vzz is the tensor's principal value of largest size. A coupling is the size of eQVzz/h, for the isotope's tabulated quadrupole moment Q (Stone, IAEA, INDC(NDS)-0833, 2021). A site's number counts its element's sites in the structure's order.", "Spin–orbit coupling is left out, which can move the gradients at and beside Au and Sb. In our tests it moved some heavy elements' by next to nothing, and Bi's in Bi₂Se₃ by over half."], "caution": "Some of these results are doubtful; see the notes after them.", "structure": {"cell": {"a": 9.319, "b": 4.15, "c": 11.879, "beta": 109.63}, "sites": [["Ag", "2a", 0, 0, 0], ["Ag", "4i", 0.0001, 0, 0.2419], ["Ag", "4i", 0.3318, 0, 0.5911], ["Ag", "4i", 0.3356, 0, 0.838], ["Au", "4i", 0.3316, 0, 0.3241], ["Au", "4i", 0.3323, 0, 0.0808], ["Sb", "2c", 0, 0, 0.5]], "relaxed_in": "r²SCAN", "starting_structure": "a calculated one from the Alexandria database"}, "values": {"sites": {"Ag1": {"Vzz_1e21_V_per_m2": 2.2, "asymmetry": 0.73}, "Ag2": {"Vzz_1e21_V_per_m2": 2.29, "asymmetry": 0.01}, "Ag3": {"Vzz_1e21_V_per_m2": -0.54, "asymmetry": 0.72}, "Ag4": {"Vzz_1e21_V_per_m2": 0.73, "asymmetry": 0.4}, "Au1": {"Vzz_1e21_V_per_m2": 3.14, "asymmetry": 0.65, "Vzz_axis": "along b", "isotope": "197Au", "quadrupole_coupling_size_MHz": 41.6, "highest_NQR_line_MHz": 22.2}, "Au2": {"Vzz_1e21_V_per_m2": 2.89, "asymmetry": 0.65, "Vzz_axis": "along a", "isotope": "197Au", "quadrupole_coupling_size_MHz": 38.2, "highest_NQR_line_MHz": 20.4}, "Sb": {"Vzz_1e21_V_per_m2": -7.83, "asymmetry": 0.67, "isotope": "121Sb", "quadrupole_coupling_size_MHz": 103, "highest_NQR_line_MHz": 28.7}}}, "ground_state": {"method": "r²SCAN", "program": "dft", "energy_above_hull_meV_per_atom": 36, "magnetic_order": "none"}, "notes_on_the_results": {"notes": ["At Au2, a coarser mesh of k-points changes the gradient by 6%.", "By Löwdin's projections in the DFT code, Au1's d orbitals hold 9.78 electrons, and dxy + dx²−y² − (dxz + dyz)/2 − dz² is +0.01, with z along the axis of Vzz; Au2's d orbitals hold 9.80 electrons, and dxy + dx²−y² − (dxz + dyz)/2 − dz² is −0.01, with z along the axis of Vzz. These counts move charge from anions to cations, so they compare only between sites with like neighbours, and to about 0.03 electron. A positive imbalance makes Vzz more positive, but uneven p orbitals, which aren't counted, often outweigh it.", "The gradient at Au1 and Au2 is less sure than the known error says. Those of linear gold(I) were 11 to 38% too small, and those of square-planar gold(III) up to 1.9 mm/s off, most of all where the measured one is near zero.", "At Ag1, Ag2, Ag3, Ag4 and Sb, a coarser mesh of k-points may change the gradient by up to a quarter, or by 0.04 × 10²¹ V/m² where it is small."]}, "run_times": {"this_property": ["r²SCAN single point with electric field gradients (12 atoms, 864 k-points): 66 s on 16 vCPUs (Intel Xeon).", "r²SCAN single point with electric field gradients on a coarser k-mesh as a check (12 atoms, 432 k-points): 71 s on 4 vCPUs (Intel Xeon).", "r²SCAN single point (12 atoms, 432 k-points): 13 s on 16 vCPUs (AMD EPYC).", "Together these used 26 vCPU-minutes."]}}